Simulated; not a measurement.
{"conductor": "W (bcc)", "space_group": "Im-3m (229)", "shape": "a free-standing (111) film", "atoms_in_the_bare_cut's_repeat": "W33", "nominal_thickness_nm_at_r²SCAN's_lattice": 3.02, "series": ["The (111) films of W (bcc)", "Conductors' bare films of about 3 nm in thickness"], "about": "The ballistic conductance counts the channels that are open along the current, with the atoms at rest. It's the most that this perfect periodic structure could pass, with ideal contacts, and isn't a resistivity: a real line conducts far less once it's longer than a mean free path, and roughness can scatter its surface's states most.", "method": "Plane-wave PAW DFT in VASP, in r²SCAN, PBEsol, RPBE and PBEsol+SOC, at 450 eV, with the datasets W_sv, about 15 Å of vacuum and no dipole correction. The structure is r²SCAN's, and in PBEsol and RPBE it's scaled evenly to that method's own bulk volume, without being relaxed again. PBEsol+SOC adds spin–orbit coupling to PBEsol's converged potential, without further self-consistency. The self-consistent run, which gives the work function, has a Gaussian smearing of 0.06 eV, and k-points that span 60 Å or more. In its fixed potential we took the bands and their slopes at 52 k-points in r²SCAN. Our own script then continued each level linearly across its cell of that mesh, found the chemical potential at 300 K, and averaged the number of open channels over the electrons' energies. The bulk's values are calculated likewise, along the same direction. The nominal thickness is that of a layer that holds the conductor's atoms at the bulk's mean volume for an atom. The excess energy is at 0 K, over as much of the bulk crystal as its atoms make. 1 fΩ m² is 10⁻¹⁵ Ω m², and one quantum is 77.5 µS.", "structure_found_by": "It's a flat cut through the crystal. It keeps r²SCAN's bulk lattice along its plane, in the shortest repeat. PBEsol relaxed all its atoms, both as cut and from a shaken start with no symmetry. The shaken one ended no lower, to within 10 meV, so r²SCAN then relaxed the other. Longer repeats and other packings weren't searched, so it needn't be the lowest form, and a real film might reconstruct or break up. r²SCAN's relaxation has 0.1 eV of smearing, and k-points that span 40 Å or more. With those it also tried a start with parallel moments and one with mixed signs. No moment of 0.1 μB stayed that lowers the cell by 3 meV, so the final runs start with no spin.", "tests": "Our sums gave free electrons' exact conductance within 1% in one, two and three dimensions, but they can miscount at a node or a small gap, usually upwards, unless the mesh there is very fine. Several metals' bulk conductances are within about 1% of those that a second code, our DFT code, gave by another method, and CoSi's and CuAl2's within 3%. A finer mesh moved most tested bulks' by at most about 1%. In seven films, of Cu, Ru, Mo, NiAl, MoP, CoSi and NbAs, a cutoff of 600 eV, 5 Å more vacuum, denser k-points or a finer mesh for the bands moved r²SCAN's conductance by at most 1.1%, its excess energy by 0.4% and its work function by 0.03 eV (0.7%). ", "lab_check": "The conductance hasn't been checked against measurements. The work functions missed our check, on 24 clean faces of ten elements, in films of 1.5 nm or more, against Derry, Kern and Worth's recommended values (as arXiv:1902.07811 quotes them). On average r²SCAN's were 0.28 eV (5.9%) off, PBEsol's 0.20 eV (4.2%) and RPBE's 0.41 eV (8.7%), mostly too low, where our mark was 5%. Their changes between faces were 38 to 43% off, against a mark of 35%, though about 89% had the right sign.", "results": {"r²SCAN": {"ballistic_conductance_along": {"[10-1]": {"in_quanta_of_2e2_over_h_per_nm_of_width": 16.1, "per_area_of_the_cross_section_per_fOhm_m2": 0.413, "the_bulk's_per_fOhm_m2": 0.791, "over_the_bulk's": 0.522, "quanta_with_the_chemical_potential_shifted_by_eV": {"-0.2": 17.4, "-0.1": 17.7, "+0.1": 16.4, "+0.2": 17.2}}, "[1-21]": {"in_quanta_of_2e2_over_h_per_nm_of_width": 16.0, "per_area_of_the_cross_section_per_fOhm_m2": 0.409, "the_bulk's_per_fOhm_m2": 0.827, "over_the_bulk's": 0.495, "quanta_with_the_chemical_potential_shifted_by_eV": {"-0.2": 16.9, "-0.1": 17.5, "+0.1": 16.2, "+0.2": 17.0}}}, "density_of_states_at_the_chemical_potential_per_eV_and_atom_of_the_conductor": 0.383, "the_bulk's_density_of_states": 0.37, "work_function_eV": 4.22, "excess_energy_eV_per_atom": 0.252, "excess_energy_per_nominal_surface_J_m2": 3.83}, "PBEsol": {"lengths_scaled_by": 0.9949, "ballistic_conductance_along": {"[10-1]": {"in_quanta_of_2e2_over_h_per_nm_of_width": 17.3, "per_area_of_the_cross_section_per_fOhm_m2": 0.446, "the_bulk's_per_fOhm_m2": 0.907, "over_the_bulk's": 0.492, "quanta_with_the_chemical_potential_shifted_by_eV": {"-0.2": 20.0, "-0.1": 17.7, "+0.1": 17.8, "+0.2": 18.9}}, "[1-21]": {"in_quanta_of_2e2_over_h_per_nm_of_width": 17.1, "per_area_of_the_cross_section_per_fOhm_m2": 0.44, "the_bulk's_per_fOhm_m2": 0.944, "over_the_bulk's": 0.466, "quanta_with_the_chemical_potential_shifted_by_eV": {"-0.2": 19.5, "-0.1": 17.5, "+0.1": 17.4, "+0.2": 18.6}}}, "density_of_states_at_the_chemical_potential_per_eV_and_atom_of_the_conductor": 0.443, "the_bulk's_density_of_states": 0.442, "work_function_eV": 4.26, "excess_energy_eV_per_atom": 0.253, "excess_energy_per_nominal_surface_J_m2": 3.88}, "RPBE": {"lengths_scaled_by": 1.008, "ballistic_conductance_along": {"[10-1]": {"in_quanta_of_2e2_over_h_per_nm_of_width": 16.8, "per_area_of_the_cross_section_per_fOhm_m2": 0.428, "the_bulk's_per_fOhm_m2": 0.819, "over_the_bulk's": 0.523, "quanta_with_the_chemical_potential_shifted_by_eV": {"-0.2": 19.3, "-0.1": 17.2, "+0.1": 17.5, "+0.2": 19.2}}, "[1-21]": {"in_quanta_of_2e2_over_h_per_nm_of_width": 16.4, "per_area_of_the_cross_section_per_fOhm_m2": 0.416, "the_bulk's_per_fOhm_m2": 0.855, "over_the_bulk's": 0.487, "quanta_with_the_chemical_potential_shifted_by_eV": {"-0.2": 19.1, "-0.1": 16.8, "+0.1": 17.0, "+0.2": 18.8}}}, "density_of_states_at_the_chemical_potential_per_eV_and_atom_of_the_conductor": 0.448, "the_bulk's_density_of_states": 0.428, "work_function_eV": 4.04, "excess_energy_eV_per_atom": 0.225, "excess_energy_per_nominal_surface_J_m2": 3.36}, "PBEsol+SOC": {"lengths_scaled_by": 0.9949, "ballistic_conductance_along": {"[10-1]": {"in_quanta_of_2e2_over_h_per_nm_of_width": 14.7, "per_area_of_the_cross_section_per_fOhm_m2": 0.379, "the_bulk's_per_fOhm_m2": 0.824, "over_the_bulk's": 0.46, "quanta_with_the_chemical_potential_shifted_by_eV": {"-0.2": 17.0, "-0.1": 14.6, "+0.1": 13.8, "+0.2": 15.1}}, "[1-21]": {"in_quanta_of_2e2_over_h_per_nm_of_width": 14.5, "per_area_of_the_cross_section_per_fOhm_m2": 0.373, "the_bulk's_per_fOhm_m2": 0.858, "over_the_bulk's": 0.435, "quanta_with_the_chemical_potential_shifted_by_eV": {"-0.2": 16.7, "-0.1": 14.4, "+0.1": 13.5, "+0.2": 15.0}}}, "density_of_states_at_the_chemical_potential_per_eV_and_atom_of_the_conductor": 0.436, "the_bulk's_density_of_states": 0.411}}, "agreement_on_the_conductance_per_area": {"[10-1]": {"range_across_methods_as_percent_of_their_mean": 16, "it_is": "below the bulk's in every method"}, "[1-21]": {"range_across_methods_as_percent_of_their_mean": 16, "it_is": "below the bulk's in every method"}}, "inside_the_film": {"about": "In r²SCAN. The shares of the conductance along [10-1] weigh each state by its projections on the atoms' spheres, which favour d orbitals.", "layers": 33, "spacings_of_the_top_layers_in_the_bulk_and_here_A": [[0.916, 0.721], [0.916, 0.701], [0.916, 1.068]], "percent_of_the_conductance_by_layer_from_the_top": [["W", 4.9], ["W", 3.0], ["W", 4.5], ["W", 2.6], ["W", 2.1], ["W", 3.0], ["W", 2.4], ["W", 3.0], ["W", 2.7], ["W", 3.1], ["W", 2.5], ["W", 2.8], ["W", 2.8], ["W", 3.0], ["W", 3.0], ["W", 3.1], ["W", 3.1], ["W", 3.1], ["W", 3.0], ["W", 3.0], ["W", 2.8], ["W", 2.8], ["W", 2.5], ["W", 3.1], ["W", 2.7], ["W", 3.0], ["W", 2.4], ["W", 3.0], ["W", 2.1], ["W", 2.6], ["W", 4.5], ["W", 3.0], ["W", 4.9]], "surface_states": {"about": "States with over three quarters of their weight within 5 Å of the outermost atoms. We haven't tested which of them are topological.", "percent_of_the_conductance": 12, "percent_of_the_atoms_that_lie_there": 36}}, "structure_in_r²SCAN": {"repeat_A": [[4.487, 0.0, 0.0], [2.2435, 3.8859, 0.0]], "currents'_directions": {"[10-1]": [1.0, 0.0, 0.0], "[1-21]": [0.0, -1.0, 0.0]}, "atoms_A": [["W", 4.487, 2.591, 7.769], ["W", 2.244, 1.295, 8.489], ["W", 0.0, 0.0, 9.19], ["W", 4.487, 2.591, 10.258], ["W", 2.244, 1.295, 11.13], ["W", 0.0, 0.0, 12.071], ["W", 4.487, 2.591, 12.993], ["W", 2.244, 1.295, 13.921], ["W", 0.0, 0.0, 14.818], ["W", 4.487, 2.591, 15.739], ["W", 2.244, 1.295, 16.646], ["W", 0.0, 0.0, 17.569], ["W", 4.487, 2.591, 18.487], ["W", 2.244, 1.295, 19.404], ["W", 0.0, 0.0, 20.32], ["W", 4.487, 2.591, 21.236], ["W", 2.244, 1.295, 22.15], ["W", 0.0, 0.0, 23.064], ["W", 4.487, 2.591, 23.98], ["W", 2.244, 1.295, 24.896], ["W", 0.0, 0.0, 25.813], ["W", 4.487, 2.591, 26.731], ["W", 2.244, 1.295, 27.654], ["W", 0.0, 0.0, 28.561], ["W", 4.487, 2.591, 29.482], ["W", 2.244, 1.295, 30.379], ["W", 0.0, 0.0, 31.307], ["W", 4.487, 2.591, 32.229], ["W", 2.244, 1.295, 33.17], ["W", 0.0, 0.0, 34.042], ["W", 4.487, 2.591, 35.11], ["W", 2.244, 1.295, 35.811], ["W", 0.0, 0.0, 36.531]]}, "run_times": ["r²SCAN relaxation of a bulk crystal, in VASP, 2 runs (1 atoms): 13 to 32 s each on 16 vCPUs (AMD EPYC, Intel Xeon).", "r²SCAN bands of a bulk crystal, in VASP (1 atoms): 272 s on 16 vCPUs (AMD EPYC).", "PBEsol relaxation of a bulk crystal, in VASP, 2 runs (1 atoms): 5 to 12 s each on 16 vCPUs (AMD EPYC).", "PBEsol bands of a bulk crystal, in VASP (1 atoms): 67 s on 16 vCPUs (Intel Xeon).", "RPBE relaxation of a bulk crystal, in VASP, 2 runs (1 atoms): 11 to 16 s each on 16 vCPUs (AMD EPYC, Intel Xeon).", "RPBE bands of a bulk crystal, in VASP (1 atoms): 48 s on 16 vCPUs (Intel Xeon).", "PBEsol bands with spin–orbit coupling of a bulk crystal, in VASP (1 atoms): 193 s on 16 vCPUs (Intel Xeon).", "PBEsol relaxation of a film, in VASP, 2 runs (33 atoms): 3,238 to 11,737 s each on 32 vCPUs (AMD EPYC).", "r²SCAN relaxation of a film, in VASP (33 atoms): 8,683 s on 32 vCPUs (AMD EPYC).", "r²SCAN single point of a film, in VASP, 2 runs (33 atoms): 2,828 to 6,884 s each on 32 vCPUs (AMD EPYC, Intel Xeon).", "r²SCAN bands of a film, in VASP (33 atoms): 5,235 s on 32 vCPUs (AMD EPYC).", "r²SCAN single point of a bulk crystal, in VASP (1 atoms): 32 s on 16 vCPUs (AMD EPYC).", "PBEsol bands of a film, in VASP (33 atoms): 2,462 s on 32 vCPUs (AMD EPYC).", "PBEsol single point of a bulk crystal, in VASP (1 atoms): 22 s on 16 vCPUs (Intel Xeon).", "RPBE bands of a film, in VASP (33 atoms): 1,893 s on 32 vCPUs (AMD EPYC).", "RPBE single point of a bulk crystal, in VASP (1 atoms): 23 s on 16 vCPUs (Intel Xeon).", "PBEsol bands with spin–orbit coupling of a film, in VASP (33 atoms): 9,094 s on 32 vCPUs (AMD EPYC)."]}